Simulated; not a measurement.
{"series": "H as an interstitial at the grain boundaries of NiSi2 (fluorite)", "what_changes": "the boundary", "about": "These values are gathered from the members' own records, and the series may have further members that aren't given here. A pair of members is compared in the methods that have both. The methods disagree on it if two put it in opposite orders, each by more than any stated margin, and it's otherwise too close to tell if one is within that margin. Signs are counted likewise. A percentage is null where the mean size is within the margin. Agreement between methods doesn't show that they're right.", "quantities": [{"quantity": "segregation energy, in eV: the guest's lowest form at the boundary less its lowest in the bulk, so negative where it's bound", "methods_and_checks": ["r²SCAN relaxations, from a learned potential's search, with the other methods as single points on those structures, scaled to their own lattices. They're at 0 K, with one guest in a small periodic cell. A guest is kept to its named sort of site, in the bulk too, though it may prefer another. In our tests on 6 cases in conducting compounds, twice the area moved the lowest segregation energy by 0.03 eV on average (3% of the mean size, and at most 0.05 eV), and the change in the work of separation by 0.02 eV on average (2% of the mean size, and at most 0.03 eV). Harder searches on other potentials found a form over 0.05 eV lower, in the bulk or at the boundary, in 1 of 20 random cases, and on the faces in 1 of 20. The wider cells were of NiAl, RuAl and TiN, the searches were in those, ZrN and TaN, and neither had a silicide or an antisite. An added guest in a conducting compound has many forms. Too few measurements could be compared to pass or fail our segregation energies in conducting compounds. Against the only one, a loosely measured free energy in NiAl, r²SCAN bound the guest too strongly, by 438% of the measured size."], "members": [{"member": "Σ3 (111)[1-10] symmetric tilt boundary", "r²SCAN": -1.59, "PBEsol": -1.36, "RPBE": -1.37}, {"member": "Σ11 (113)[1-10] symmetric tilt boundary", "r²SCAN": -1.22, "PBEsol": -1.02, "RPBE": -1.11}, {"member": "Σ5 (310)[001] symmetric tilt boundary", "r²SCAN": -1.26, "PBEsol": -1.05, "RPBE": -1.08}, {"member": "Σ5 (210)[001] symmetric tilt boundary", "r²SCAN": -1.38, "PBEsol": -1.14, "RPBE": -1.22}], "agreement": {"margin": 0.05, "all methods": {"on_each_member's_sign": {"agree": 4, "disagree": 0}, "on_each_pair's_order": {"agree": 5, "disagree": 0, "too_close_to_tell": 1}}, "PBEsol against r²SCAN": {"on_each_member's_sign": {"agree": 4, "disagree": 0}, "on_each_pair's_order": {"agree": 5, "disagree": 0, "too_close_to_tell": 1}, "mean_difference": 0.22, "mean_absolute_difference_as_percent_of_the_mean_size": 16.1, "mean_absolute_difference_in_changes_between_members_as_percent_of_their_mean_size": 11.4}, "RPBE against r²SCAN": {"on_each_member's_sign": {"agree": 4, "disagree": 0}, "on_each_pair's_order": {"agree": 5, "disagree": 0, "too_close_to_tell": 1}, "mean_difference": 0.167, "mean_absolute_difference_as_percent_of_the_mean_size": 12.3, "mean_absolute_difference_in_changes_between_members_as_percent_of_their_mean_size": 28.5}}}, {"quantity": "change in the ideal work of separation, in eV for each guest, when the boundary is parted into two free faces, with the guest in its lowest form on or just under either face", "methods_and_checks": ["r²SCAN relaxations, from a learned potential's search, with the other methods as single points on those structures, scaled to their own lattices. They're at 0 K, with one guest in a small periodic cell. A guest is kept to its named sort of site, in the bulk too, though it may prefer another. In our tests on 6 cases in conducting compounds, twice the area moved the lowest segregation energy by 0.03 eV on average (3% of the mean size, and at most 0.05 eV), and the change in the work of separation by 0.02 eV on average (2% of the mean size, and at most 0.03 eV). Harder searches on other potentials found a form over 0.05 eV lower, in the bulk or at the boundary, in 1 of 20 random cases, and on the faces in 1 of 20. The wider cells were of NiAl, RuAl and TiN, the searches were in those, ZrN and TaN, and neither had a silicide or an antisite. An added guest in a conducting compound has many forms. Too few measurements could be compared to pass or fail our changes to cohesion in conducting compounds. r²SCAN had the right sign for 0 of 2 guests that mechanical tests find to strengthen NiAl's boundaries, or for 2 of 2 with the guest left where the cut finds it. No other compound was checked."], "members": [{"member": "Σ3 (111)[1-10] symmetric tilt boundary", "r²SCAN": -0.53, "PBEsol": -0.29, "RPBE": -0.47}, {"member": "Σ11 (113)[1-10] symmetric tilt boundary", "r²SCAN": -0.69, "PBEsol": -0.57, "RPBE": -0.57}, {"member": "Σ5 (310)[001] symmetric tilt boundary", "note": "Relaxed again without the guest, the host of the form that the cut leaves ends in another form, 0.23 eV below the clean parted cell in r²SCAN. The guest's energies there count from that host. If it takes that form only once the guest has gone, they're too high by as much. So its faces are metastable, and the value of a guest that disturbs them is unsure by up to about 0.9 eV. ", "r²SCAN": -1.12, "PBEsol": -1.06, "RPBE": -1.0}, {"member": "Σ5 (210)[001] symmetric tilt boundary", "r²SCAN": -0.93, "PBEsol": -0.7, "RPBE": -0.86}], "agreement": {"margin": 0.05, "all methods": {"on_each_member's_sign": {"agree": 4, "disagree": 0}, "on_each_pair's_order": {"agree": 6, "disagree": 0}}, "PBEsol against r²SCAN": {"on_each_member's_sign": {"agree": 4, "disagree": 0}, "on_each_pair's_order": {"agree": 6, "disagree": 0}, "mean_difference": 0.163, "mean_absolute_difference_as_percent_of_the_mean_size": 19.9, "mean_absolute_difference_in_changes_between_members_as_percent_of_their_mean_size": 32.3}, "RPBE against r²SCAN": {"on_each_member's_sign": {"agree": 4, "disagree": 0}, "on_each_pair's_order": {"agree": 6, "disagree": 0}, "mean_difference": 0.0925, "mean_absolute_difference_as_percent_of_the_mean_size": 11.3, "mean_absolute_difference_in_changes_between_members_as_percent_of_their_mean_size": 11.4}}}]}